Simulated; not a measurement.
{"formula": "Y2Pd2Si3", "space_group": "Cmcm", "property": "relaxed structure and formation energy", "method": {"name": "r²SCAN", "program": "dft", "known_error": "On alloys and other crystals with few anions or none in our tests, it missed measured formation enthalpies by 0.05 eV per atom and volumes by 1.5% on average. Its competing phases and elements may have used any of our builds. Put on one zero, their energies agreed within 0.13 meV per atom in nine of ten, but about one magnetic run in fifty ended in another state."}, "notes": ["A learned potential took the relaxation's first steps, and DFT finished it. No distortion of lower symmetry was looked for, except any that an order of spins or orbitals brings, so the crystal may be unstable against one.", "The hull is built from a list of measured and predicted phases of these elements, in the same method. Most of those were relaxed by a learned potential and then loosely by DFT, which in a few left the potential's cell as it was.", "In our tests the cohesive energies of 22 transition metals missed by 0.4 eV per atom on average, and a compound carries its elements' errors in proportion.", "The states at the Fermi level are averaged over about 0.1 eV.", "A label such as Y1 counts that element's sites, in the structure's order.", "The formation energy is relative to hcp Y (ferromagnetic in r²SCAN, unlike the real metal; the moments lower that metal by about 40 meV per Y atom), fcc Pd (ferromagnetic in r²SCAN, unlike the real metal; the moments lower that metal by about 10 meV per Pd atom) and diamond Si.", "Our list of phases has no other structure of this formula, so none was compared."], "structure": {"cell": {"a": 4.155, "b": 17.666, "c": 6.881}, "sites": [["Y", "4c", 0, 0.0543, 0.25], ["Y", "4c", 0, 0.8457, 0.25], ["Pd", "8f", 0, 0.3077, 0.5486], ["Si", "4c", 0, 0.2248, 0.25], ["Si", "8f", 0, 0.44, 0.0727]], "relaxed_in": "r²SCAN", "before_relaxation": {"source": "a calculated one from the Alexandria database", "space_group": "Cmcm", "cell": {"a": 4.161, "b": 17.758, "c": 6.916}, "sites": [["Y", "4c", 0, 0.0547, 0.25], ["Y", "4c", 0, 0.8462, 0.25], ["Pd", "8f", 0, 0.3085, 0.5487], ["Si", "4c", 0, 0.2248, 0.25], ["Si", "8f", 0, 0.4403, 0.0729]]}}, "values": {"formation_energy_eV_per_atom": -0.958, "energy_above_hull_meV_per_atom": 30, "cohesive_energy_eV_per_atom": 5.31, "band_gap_eV": 0.0, "states_at_fermi_level_per_eV_per_atom": 0.42, "unenhanced_sommerfeld_coefficient_mJ_per_K2_per_mol_of_atoms": 1.0, "density_g_per_cm3": 6.25, "volume_Å3_per_atom": 18.04, "magnetic_order": "none", "dimensions_of_bonding": 3, "is_polar": false, "nearest_neighbours_Å": {"Si–Si": 2.34, "Pd–Si": 2.48, "Y–Si": 2.93}, "neighbours": {"Y1": "9 Si (1 at 3.01, 4 at 3.04 and 4 at 3.14 Å), 4 Pd at 3.49 Å and 1 Y at 3.69 Å", "Y2": "6 Si (4 at 2.93 and 2 at 2.98 Å), 6 Pd (4 at 3.00 and 2 at 3.04 Å) and 1 Y at 3.69 Å [2 more Si at 3.66 Å]", "Pd": "4 Si (1 at 2.48, 1 at 2.52 and 2 at 2.56 Å), 3 Pd (1 at 2.77 and 2 at 2.99 Å) and 5 Y (2 at 3.00, 1 at 3.04 and 2 at 3.49 Å)", "Si1": "6 Pd (2 at 2.52 and 4 at 2.56 Å) and 3 Y (2 at 2.98 and 1 at 3.01 Å)", "Si2": "2 Si at 2.34 and 2.44 Å, 1 Pd at 2.48 Å and 6 Y (2 at 2.93, 2 at 3.04 and 2 at 3.14 Å)"}, "lowest_mixture_of_other_formulas": [{"formula": "Y5Pd4Si6", "space_group": "Immm", "share_of_atoms": 0.357, "formation_energy_eV_per_atom": -1.019, "structure_is_by_analogy": true}, {"formula": "YPd2Si2", "space_group": "I4/mmm", "share_of_atoms": 0.357, "formation_energy_eV_per_atom": -0.976, "structure_is_from": "the Materials Project"}, {"formula": "Y2PdSi3", "space_group": "P6/mmm", "share_of_atoms": 0.286, "formation_energy_eV_per_atom": -0.963, "structure_is_from": "the Materials Project"}], "energy_above_that_mixture_meV_per_atom": 30}, "notes_on_the_results": {"notes": ["The relaxed crystal is itself among the listed phases, one from Alexandria.", "No lower state came from starting with parallel or opposed spins."]}, "run_times": {"relaxation_and_ground_state": ["The learned potential PET-MAD, first guess at the structure, which DFT may not use (14 atoms): 16 s on 4 vCPUs (AMD EPYC).", "r²SCAN single point, 8 runs (14 atoms): from 14 s (120 k-points, light settings) to 32 s (120 k-points, spin-polarised, light settings) on 4 vCPUs (AMD EPYC), summing to 2.9 min.", "r²SCAN single point, 4 runs: from 11 s (14 atoms, 360 k-points) to 35 s (28 atoms, 96 k-points, spin-polarised, light settings) on 16 vCPUs (AMD EPYC), summing to 87 s.", "r²SCAN relaxation (14 atoms, 162 k-points, 5 steps): 12 s on 16 vCPUs (AMD EPYC).", "r²SCAN single point with band energies (14 atoms, 200 k-points, bands at 168 k-points): 15 s on 16 vCPUs (AMD EPYC).", "Together these used 43 vCPU-minutes."]}}